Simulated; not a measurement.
{"formula": "CuScHfS4", "space_group": "Imma", "property": "Seebeck coefficient against doping and temperature", "of": {"carriers": "electrons"}, "method": {"name": "Boltzmann equation at a constant relaxation time, on HSE06's bands with spin–orbit coupling, as our own script fitted them to its levels and r²SCAN's", "program": "The DFT code and BoltzTraP2 26.3.1", "known_error": "In our tests on 16 doped crystals with gaps under 1 eV in r²SCAN, it missed 66 measured coefficients by 20 μV/K in the median, and nine in ten by under 70."}, "notes": ["BoltzTraP2 interpolated the bands from 165 k-points that symmetry leaves distinct, and misses further points near the edges by about 2 meV.", "Each mass is that of one parabolic band with as many electrons and the same conductivity or Seebeck coefficient. Those are of the electrons alone, and count the undoped crystal's own among them.", "The values without an axis are for grains of all orientations side by side.", "While one sign of carrier conducts, the coefficient depends on how the relaxation time changes with energy, and not on its length. The second set of values has scattering in proportion to the density of states, which in doped crystals missed measurements by more, nearly always falling short, and sometimes had the wrong sign.", "Doping only moves the Fermi level in the static crystal's bands, which is crude at 10²¹ per cm³. Phonon drag and polarons are left out, and whether the crystal can be so doped or so heated isn't calculated.", "The remaining notes are on the crystal's structure and ground state.", "r²SCAN puts Cu's and Ag's filled d levels too high, so such a compound's gap is typically 0.6 to 1.1 eV too narrow, and can close."], "caution": "Some of these results are doubtful; see the notes after them.", "structure": {"cell": {"a": 7.343, "b": 7.343, "c": 10.401}, "sites": [["Cu", "4e", 0, 0.25, 0.6202], ["Sc", "4a", 0, 0, 0], ["Hf", "4c", 0.25, 0.25, 0.25], ["S", "8h", 0, 0.0076, 0.2493], ["S", "8i", 0.2442, 0.25, 0.0066]], "relaxed_in": "r²SCAN", "starting_structure": "a calculated one from the Alexandria database"}, "values": {"net_doping_per_cm3": [1e+18, 1e+19, 1e+20, 1e+21], "seebeck_coefficient_microvolt_per_K": {"300 K": [-337, -156, -47, null], "600 K": [-433, -242, -95, null], "900 K": [-464, -305, -146, null]}, "seebeck_coefficient_with_scattering_by_density_of_states_microvolt_per_K": {"300 K": [-280, -109, -16, null], "600 K": [-370, -181, -38, null], "900 K": [-417, -231, -65, null]}, "seebeck_coefficient_by_axis_microvolt_per_K": {"a": {"300 K": [-340, -159, -51, null], "600 K": [-439, -248, -103, null], "900 K": [-472, -316, -157, null]}, "b": {"300 K": [-337, -156, -47, null], "600 K": [-433, -242, -95, null], "900 K": [-469, -304, -142, null]}, "c": {"300 K": [-334, -153, -42, null], "600 K": [-426, -235, -85, null], "900 K": [-446, -294, -133, null]}}, "conductivity_over_relaxation_time_1e18_per_ohm_m_s": {"300 K": [0.089, 0.85, 6.7, null], "600 K": [0.079, 0.77, 6.3, null], "900 K": [0.075, 0.69, 5.9, null]}, "conductivity_over_relaxation_time_by_axis_1e18_per_ohm_m_s": {"a": {"300 K": [0.087, 0.84, 7.1, null], "600 K": [0.08, 0.78, 6.8, null], "900 K": [0.078, 0.73, 6.6, null]}, "b": {"300 K": [0.1, 0.98, 7.6, null], "600 K": [0.091, 0.88, 7.3, null], "900 K": [0.085, 0.79, 6.8, null]}, "c": {"300 K": [0.078, 0.74, 5.3, null], "600 K": [0.067, 0.65, 4.9, null], "900 K": [0.061, 0.56, 4.5, null]}}, "undoped_seebeck_coefficient_microvolt_per_K": {"600 K": -202, "900 K": -114}, "undoped_seebeck_coefficient_with_scattering_by_density_of_states_microvolt_per_K": {"600 K": -678, "900 K": -467}, "undoped_seebeck_coefficient_by_axis_microvolt_per_K": {"a": {"600 K": -133, "900 K": -105}, "b": {"600 K": -332, "900 K": -186}, "c": {"600 K": -136, "900 K": -40}}, "undoped_conductivity_over_relaxation_time_1e18_per_ohm_m_s": {"600 K": 0.00066, "900 K": 0.023}, "undoped_conductivity_over_relaxation_time_by_axis_1e18_per_ohm_m_s": {"a": {"600 K": 0.00071, "900 K": 0.025}, "b": {"600 K": 0.00068, "900 K": 0.024}, "c": {"600 K": 0.00059, "900 K": 0.02}}, "undoped_carriers_of_each_sign_per_cm3": {"600 K": 5400000000000000.0, "900 K": 2.1e+17}, "fermi_level_above_the_conduction_band_bottom_eV": {"300 K": [-0.03, 0.04, 0.22, null], "600 K": [-0.13, 0.0, 0.2, null], "900 K": [-0.25, -0.07, 0.17, null]}, "conductivity_mass_in_electron_masses": {"300 K": [0.32, 0.33, 0.42, null], "600 K": [0.36, 0.37, 0.44, null], "900 K": [0.4, 0.41, 0.47, null]}, "seebeck_mass_in_electron_masses": {"300 K": [0.29, 0.3, 0.34, null], "600 K": [0.31, 0.32, 0.37, null], "900 K": [0.35, 0.36, 0.42, null]}, "highest_power_factor_over_relaxation_time_1e10_W_per_m_K2_s": {"300 K": 2.8, "600 K": 12, "900 K": 28}, "doping_at_that_power_factor_per_cm3": {"300 K": 5e+20, "600 K": 6e+20, "900 K": 7e+20}, "seebeck_coefficient_at_that_power_factor_microvolt_per_K": {"300 K": -34, "600 K": -69, "900 K": -98}, "with_a_coefficient_of_at_least_100_microvolt_per_K": {"highest_power_factor_over_relaxation_time_1e10_W_per_m_K2_s": {"300 K": 2.1, "600 K": 5.9, "900 K": 26}, "doping_at_that_power_factor_per_cm3": {"300 K": 1e+19, "600 K": 5e+19, "900 K": 6e+20}, "seebeck_coefficient_at_that_power_factor_microvolt_per_K": {"300 K": -136, "600 K": -130, "900 K": -100}}, "gap_of_these_bands_eV": 0.89}, "ground_state": {"method": "r²SCAN", "program": "dft", "energy_above_hull_meV_per_atom": 0, "magnetic_order": "none"}, "notes_on_the_results": {"notes": ["The bands are r²SCAN's, corrected by a fit to HSE06's own levels at 36 k-points. Near the edges the fit misses a point that is left out of it by about 8 meV, on average.", "The bands have a gap of 0.89 eV, against a gap of 0.18 eV in r²SCAN with spin–orbit coupling. HSE06 was made self-consistent on a thin k-mesh, which can widen a narrow gap by about 0.05 eV.", "Within 0.3 eV of their bottom, the conduction bands have minima at Γ (one valley).", "The undoped crystal's own electrons and holes change the coefficient by 10 μV/K or more up to 10¹⁸ per cm³ at 900 K, and the second set's often at heavier doping and lower temperature too. Those values hang on the gap, and on giving electrons and holes the same relaxation time.", "The undoped values hang on the gap, and the coefficient above all on the assumption that electrons and holes have the same relaxation time. At 600 K they hold only for a perfect crystal, since a real one's defects can outnumber so few carriers. At 300 K the gap is too wide for the sums to give them.", "A null Seebeck coefficient at one doping is where the Fermi level would lie over 0.5 eV beyond the gap, which wasn't calculated.", "The highest power factor is sought among the dopings of 10¹⁷ to 10²¹ per cm³ that give the coefficient the carriers' own sign, and leave the Fermi level within 0.5 eV of the gap. At 300, 600 and 900 K it is still rising at one of those limits. At 300, 600 and 900 K its coefficient is under 100 μV/K in size, so the carriers' own conduction of heat would leave a poor thermoelectric."]}, "run_times": {"this_property": ["r²SCAN+SOC single point with band energies, 7 runs (14 atoms, 72 k-points): from 11 s (bands at 18 k-points) to 69 s (bands at 83 k-points) on 16 vCPUs, summing to 3.2 min.", "Gaussian-process model of a hybrid's correction to the bands, 3 runs: 1 to 2 s each on 4 vCPUs (Intel Xeon), summing to 4 s.", "HSE06+SOC single point with band energies, 3 runs (14 atoms, 16 k-points, light settings): from 91 s to 93 s (both of those: bands at 9 k-points) on 16 vCPUs (AMD EPYC), summing to 4.6 min.", "BoltzTraP2, band interpolation and Boltzmann transport (14 atoms, 8 bands, 165 irreducible k-points): 7 s on 4 vCPUs (Intel Xeon).", "BoltzTraP2, band interpolation and search for valleys (14 atoms, 8 bands, 165 irreducible k-points): 6 s on 4 vCPUs (Intel Xeon).", "Together these used 2.1 vCPU-hours."]}}